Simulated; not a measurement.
{"formula": "La2Ir4Ge3Sb", "space_group": "P-4m2", "property": "Mössbauer parameters", "of": {"nucleus": "193Ir"}, "method": {"name": "r²SCAN", "program": "dft", "known_error": "These runs use's own PAW data, which differ from the ground state's."}, "notes": ["Spin–orbit coupling is left out, which can move the gradients at and beside Ir and Sb. In our tests it moved some heavy elements' by next to nothing, and Bi's in Bi₂Se₃ by over half."], "caution": "Some of these results are doubtful; see the notes after them.", "values": {"sites": {"Ir1": {"isomer_shift_mm_per_s": -0.53, "quadrupole_splitting_mm_per_s": 0.37, "Vzz_1e21_V_per_m2": 2.42, "asymmetry": 0, "Vzz_axis": "along c"}, "Ir2": {"isomer_shift_mm_per_s": -0.52, "quadrupole_splitting_mm_per_s": 0.43, "Vzz_1e21_V_per_m2": 2.81, "asymmetry": 0, "Vzz_axis": "along c"}, "Ir3": {"isomer_shift_mm_per_s": 0.44, "quadrupole_splitting_mm_per_s": 1.37, "Vzz_1e21_V_per_m2": 8.44, "asymmetry": 0.56, "Vzz_axis": "at right angles to c"}}, "mean_isomer_shift_mm_per_s": -0.04}, "structure": {"cell": {"a": 4.346, "c": 10.292}, "sites": [["La", "2g", 0, 0.5, 0.2482], ["Ir", "1a", 0, 0, 0], ["Ir", "1b", 0.5, 0.5, 0], ["Ir", "2g", 0, 0.5, 0.6341], ["Ge", "1c", 0.5, 0.5, 0.5], ["Ge", "2g", 0, 0.5, 0.8736], ["Sb", "1d", 0, 0, 0.5]], "relaxed_in": "r²SCAN", "starting_structure": "a calculated one from the Alexandria database"}, "ground_state": {"method": "r²SCAN", "program": "dft", "energy_above_hull_meV_per_atom": 20, "magnetic_order": "none"}, "notes_on_the_results": {"notes": ["The parameters are for atoms at rest. Velocities are for the γ ray of 73 keV. The splitting has the sign of eQVzz, for the ground level's tabulated quadrupole moment Q of +751 mb (Stone, IAEA, INDC(NDS)-0833, 2021). A site's number counts its element's sites in the structure's order.", "At Ir1, a coarser mesh of k-points changes the quadrupole splitting by 0.02 mm/s.", "By Löwdin's projections in the DFT code, Ir1's d orbitals hold 8.08 electrons, and dxy + dx²−y² − (dxz + dyz)/2 − dz² is −0.23, with z along the axis of Vzz; Ir2's d orbitals hold 8.08 electrons, and dxy + dx²−y² − (dxz + dyz)/2 − dz² is −0.23, with z along the axis of Vzz; Ir3's d orbitals hold 8.16 electrons, and dxy + dx²−y² − (dxz + dyz)/2 − dz² is +0.05, with z along the axis of Vzz. These counts move charge from anions to cations, so they compare only between sites with like neighbours, and to about 0.03 electron. A positive imbalance makes Vzz more positive, but uneven p orbitals, which aren't counted, often outweigh it.", "The isomer shift is against Ir metal, from the density at the nucleus by a straight line that is fitted to the measured shifts of 7 sites. So few sites make the known error itself unsure, and five of them are complex ions, which we calculated in salts of our own choice."]}, "run_times": {"this_property": ["r²SCAN single point with electric field gradients (10 atoms, 2,000 k-points): 3.8 min on 4 vCPUs (Intel Xeon).", "r²SCAN single point with electric field gradients on a coarser k-mesh as a check (10 atoms, 968 k-points): 76 s on 4 vCPUs (Intel Xeon).", "r²SCAN single point (10 atoms, 432 k-points): 46 s on 4 vCPUs (AMD EPYC).", "Together these used 23 vCPU-minutes."]}}